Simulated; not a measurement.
{"series": "K in the voids of amorphous compounds that are half Ta", "what_changes": "the other half", "about": "These values are gathered from the members' own records, and the series may have further members that aren't given here. A pair of members is compared in the methods that have both. The methods disagree on it if two put it in opposite orders, each by more than any stated margin, and it's otherwise too close to tell if one is within that margin. Signs are counted likewise. A percentage is null where the mean size is within the margin. Agreement between methods doesn't show that they're right.", "quantities": [{"quantity": "the mean solution energy of an extra atom that was put into a void, against its element, in eV", "methods_and_checks": ["Plane-wave PAW DFT, on paths that a learned potential proposed, in cells of 100 to 120 atoms that learned potentials quenched. The other methods are single points on them, and PBEsol's and RPBE's are scaled to their own volumes. This missed its check. It rests on three loose measurements of Cu's activation energy, with a mark of 25% on average. The last probably includes the energy of solution, and our mean top over the element is 58% under it. We found no value that we could use for amorphous Ta–N, Ta–Si–N, Ti–Si–N, W–N or a carbide. In 32 scored cases in metallic glasses the same barrier was on average 53% off, and too low in all. So these single hops' barriers and rates shouldn't be taken for those of long-range diffusion. No solution energy was checked. Sites differ, so in nitrides and carbides a case's mean solution energy has a standard error of about 0.24 eV (34% of its typical size), and its mean barrier one of 0.23 eV (18%). In other hosts those are 0.16 eV (26%) and 0.18 eV (16%)."], "members": [{"member": "amorphous TaC", "note": "In 2 of 6 places it took a host atom's site. Its record has doubts on 3 of 6 places.", "r²SCAN": 2.39, "PBEsol": 2.09, "RPBE": 2.68}, {"member": "amorphous Ta₅₀C₂₅N₂₅", "note": "Its record has doubts on 1 of 6 places.", "r²SCAN": 3.41, "PBEsol": 3.09, "RPBE": 3.68}, {"member": "amorphous TaN", "note": "In 2 of 6 places it took a host atom's site. Its record has doubts on 4 of 6 places.", "r²SCAN": 2.19, "PBEsol": 1.92, "RPBE": 2.58}, {"member": "amorphous Ta₅₀N₃₂O₁₈", "note": "In 1 of 6 places it took a host atom's site. Its record has doubts on 4 of 6 places.", "r²SCAN": -0.17, "PBEsol": -0.23, "RPBE": 0.46}], "agreement": {"margin": 0.05, "all methods": {"on_each_member's_sign": {"agree": 3, "disagree": 1}, "on_each_pair's_order": {"agree": 6, "disagree": 0}}, "PBEsol against r²SCAN": {"on_each_member's_sign": {"agree": 4, "disagree": 0}, "on_each_pair's_order": {"agree": 6, "disagree": 0}, "mean_difference": -0.238, "mean_absolute_difference_as_percent_of_the_mean_size": 11.6, "mean_absolute_difference_in_changes_between_members_as_percent_of_their_mean_size": 7.4}, "RPBE against r²SCAN": {"on_each_member's_sign": {"agree": 3, "disagree": 1}, "on_each_pair's_order": {"agree": 6, "disagree": 0}, "mean_difference": 0.395, "mean_absolute_difference_as_percent_of_the_mean_size": 19.4, "mean_absolute_difference_in_changes_between_members_as_percent_of_their_mean_size": 10.8}}}, {"quantity": "the mean barrier of the lowest single hop that was found from where it came to rest, in eV", "methods_and_checks": ["Plane-wave PAW DFT, on paths that a learned potential proposed, in cells of 100 to 120 atoms that learned potentials quenched. The other methods are single points on them, and PBEsol's and RPBE's are scaled to their own volumes. This missed its check. It rests on three loose measurements of Cu's activation energy, with a mark of 25% on average. The last probably includes the energy of solution, and our mean top over the element is 58% under it. We found no value that we could use for amorphous Ta–N, Ta–Si–N, Ti–Si–N, W–N or a carbide. In 32 scored cases in metallic glasses the same barrier was on average 53% off, and too low in all. So these single hops' barriers and rates shouldn't be taken for those of long-range diffusion. No solution energy was checked. Sites differ, so in nitrides and carbides a case's mean solution energy has a standard error of about 0.24 eV (34% of its typical size), and its mean barrier one of 0.23 eV (18%). In other hosts those are 0.16 eV (26%) and 0.18 eV (16%)."], "members": [{"member": "amorphous TaC", "note": "5 of 6 places gave a value. In 2 of 6 places it took a host atom's site. Its record has doubts on 3 of 6 places.", "r²SCAN": 2.31, "PBEsol": 2.4, "RPBE": 2.17}, {"member": "amorphous Ta₅₀C₂₅N₂₅", "note": "Its record has doubts on 1 of 6 places.", "r²SCAN": 2.36, "PBEsol": 2.4, "RPBE": 2.19}, {"member": "amorphous TaN", "note": "5 of 6 places gave a value. In 2 of 6 places it took a host atom's site. Its record has doubts on 4 of 6 places.", "r²SCAN": 2.72, "PBEsol": 2.78, "RPBE": 2.43}, {"member": "amorphous Ta₅₀N₃₂O₁₈", "note": "4 of 6 places gave a value. In 1 of 6 places it took a host atom's site. Its record has doubts on 4 of 6 places.", "r²SCAN": 2.1, "PBEsol": 2.06, "RPBE": 1.78}], "agreement": {"margin": 0.05, "all methods": {"on_each_member's_sign": {"agree": 4, "disagree": 0}, "on_each_pair's_order": {"agree": 5, "disagree": 0, "too_close_to_tell": 1}}, "PBEsol against r²SCAN": {"on_each_member's_sign": {"agree": 4, "disagree": 0}, "on_each_pair's_order": {"agree": 5, "disagree": 0, "too_close_to_tell": 1}, "mean_difference": 0.0375, "mean_absolute_difference_as_percent_of_the_mean_size": 2.4, "mean_absolute_difference_in_changes_between_members_as_percent_of_their_mean_size": 21.5}, "RPBE against r²SCAN": {"on_each_member's_sign": {"agree": 4, "disagree": 0}, "on_each_pair's_order": {"agree": 5, "disagree": 0, "too_close_to_tell": 1}, "mean_difference": -0.23, "mean_absolute_difference_as_percent_of_the_mean_size": 9.7, "mean_absolute_difference_in_changes_between_members_as_percent_of_their_mean_size": 34.6}}}, {"quantity": "the mean energy at that hop's top, against the guest's element, in eV", "methods_and_checks": ["Plane-wave PAW DFT, on paths that a learned potential proposed, in cells of 100 to 120 atoms that learned potentials quenched. The other methods are single points on them, and PBEsol's and RPBE's are scaled to their own volumes. This missed its check. It rests on three loose measurements of Cu's activation energy, with a mark of 25% on average. The last probably includes the energy of solution, and our mean top over the element is 58% under it. We found no value that we could use for amorphous Ta–N, Ta–Si–N, Ti–Si–N, W–N or a carbide. In 32 scored cases in metallic glasses the same barrier was on average 53% off, and too low in all. So these single hops' barriers and rates shouldn't be taken for those of long-range diffusion. No solution energy was checked. Sites differ, so in nitrides and carbides a case's mean solution energy has a standard error of about 0.24 eV (34% of its typical size), and its mean barrier one of 0.23 eV (18%). In other hosts those are 0.16 eV (26%) and 0.18 eV (16%)."], "members": [{"member": "amorphous TaC", "note": "5 of 6 places gave a value. In 2 of 6 places it took a host atom's site. Its record has doubts on 3 of 6 places.", "r²SCAN": 4.57, "PBEsol": 4.39, "RPBE": 4.76}, {"member": "amorphous Ta₅₀C₂₅N₂₅", "note": "Its record has doubts on 1 of 6 places.", "r²SCAN": 5.77, "PBEsol": 5.49, "RPBE": 5.87}, {"member": "amorphous TaN", "note": "5 of 6 places gave a value. In 2 of 6 places it took a host atom's site. Its record has doubts on 4 of 6 places.", "r²SCAN": 5.14, "PBEsol": 4.91, "RPBE": 5.25}, {"member": "amorphous Ta₅₀N₃₂O₁₈", "note": "4 of 6 places gave a value. In 1 of 6 places it took a host atom's site. Its record has doubts on 4 of 6 places.", "r²SCAN": 2.35, "PBEsol": 2.27, "RPBE": 2.78}], "agreement": {"margin": 0.05, "all methods": {"on_each_member's_sign": {"agree": 4, "disagree": 0}, "on_each_pair's_order": {"agree": 6, "disagree": 0}}, "PBEsol against r²SCAN": {"on_each_member's_sign": {"agree": 4, "disagree": 0}, "on_each_pair's_order": {"agree": 6, "disagree": 0}, "mean_difference": -0.192, "mean_absolute_difference_as_percent_of_the_mean_size": 4.3, "mean_absolute_difference_in_changes_between_members_as_percent_of_their_mean_size": 6.0}, "RPBE against r²SCAN": {"on_each_member's_sign": {"agree": 4, "disagree": 0}, "on_each_pair's_order": {"agree": 6, "disagree": 0}, "mean_difference": 0.208, "mean_absolute_difference_as_percent_of_the_mean_size": 4.7, "mean_absolute_difference_in_changes_between_members_as_percent_of_their_mean_size": 9.9}}}]}